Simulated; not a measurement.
{"formula": "HoCr4Al8", "space_group": "I4/mmm", "property": "magnetic ground state among collinear orders", "method": {"name": "r²SCAN", "program": "our DFT code", "known_error": "On metals of V to Ni other than oxides and halides in our tests, it told rightly whether a magnet has a net moment or is an antiferromagnet in 82 of 96, made strong magnets' net moments 14% too large on average, and gave moments to 13 of 22 that have no magnetic order."}, "notes": ["The moments are spins alone, and a site's is that within a sphere whose radius is about 0.4 of its atom's shortest bond.", "Ho is calculated as trivalent, with its 4f electrons held in the core, so their moment and levels are left out. Its PAW file is pslibrary's, regenerated with an added f projector that was set by agreement with VASP.", "r²SCAN can give a metal moments that are too large, or that the real one lacks, and can choose the wrong order."], "caution": "Some of these results are doubtful; see the notes after them.", "structure": {"cell": {"a": 8.995, "c": 5.183}, "sites": [["Ho", "2a", 0, 0, 0], ["Cr", "8f", 0.25, 0.25, 0.25], ["Al", "8i", 0.3482, 0, 0], ["Al", "8j", 0.275, 0.5, 0]], "relaxed_in": "r²SCAN", "starting_structure": "a calculated one from the Materials Project"}, "values": {"magnetic_order_without_4f_moments": "antiferromagnetic", "kind_of_order_is_decided_in_this_method": true, "net_moment_without_4f_moments_μB_per_formula_unit": 0.0, "site_moments_without_4f_moments_μB": {"Cr": [2.87, -2.87]}, "list_of_orders": [{"order": "the ground state's order (spins opposed in all of the Cr–Cr pairs at 2.59 Å and none at 4.50 Å)", "energy_meV_per_magnetic_atom": -498}, {"order": "spins opposed in all of the Cr–Cr pairs at 2.59 Å and half at 4.50 Å", "energy_meV_per_magnetic_atom": -292}, {"order": "spins opposed in all of the Cr–Cr pairs at 2.59 Å and all at 4.50 Å", "energy_meV_per_magnetic_atom": -210}, {"order": "spins opposed in half of the Cr–Cr pairs at 2.59 Å and half at 4.50 Å", "energy_meV_per_magnetic_atom": -134}, {"order": "parallel spins", "energy_meV_per_magnetic_atom": 0}]}, "ground_state": {"method": "r²SCAN", "program": "our DFT code", "energy_above_hull_meV_per_atom": 0}, "notes_on_the_results": {"notes": ["By their coarse meshes of k-points, the list's energies can be several meV off.", "Spins are opposed in all of the Cr–Cr pairs at 2.59 Å. The spins form alternating (001) layers, 2.6 Å apart.", "This is the lowest state found from 22 collinear starts. The list's distances and energies, per Cr, are from rougher runs with fewer k-points, on one structure close to the final one. With the two compared states relaxed and with the full k-points, this state lies 406 meV per Cr below parallel spins. The list leaves out further states, from +29 up."]}}